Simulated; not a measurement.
{"material": "amorphous SiO₂/largely crystalline HfO₂ with an oxide layer of 50% Nb and 50% Tm", "family": "dipole layers between amorphous silica and largely crystalline hafnia", "design": {"dopant": "Tm", "codopant": "Nb", "share": 50}, "added_cations_1e14_per_cm2": {"Nb": 3.63, "Tm": 3.63}, "method": "Learned potentials made this structure. NEP89 quenched the two films, and PET-MAD relaxed them, and then, with every mass set to 25 u, melted the middle of the stack at 5000 K, held it at 3200 K for 4.5 ps, cooled it to 1400 K in 9 ps and then to 100 K, and relaxed it. r²SCAN in our DFT code at 500 eV (PAW, Γ point, dipole correction) then relaxed it for up to 12 steps, towards 0.12 eV/Å. Atoms tagged 0 stayed where the potentials put them, and those tagged 2 moved as one body. The undoped stacks' and crystalline oxides' values were calculated beforehand in our DFT code, with the same PAW files. A threshold shift is the vacuum step of a blank, which is the same stack with a layer of HfO₂, less this stack's. The learned potential is poor for open 4f shells, so it melted Lu in place of Tm, and only the DFT relaxation tells the two apart. There Tm is trivalent, with its 4f electrons held in the core, so their levels are left out of the gap.", "check_against_measurements": "This method missed its check: for six elements, differences between mean shifts were 0.32 V off, where 0.25 was allowed and predicting no change gives 0.44. That supports a large change's direction, and not its size. The other quantities are unchecked. No measured shift was compared for Nb. No measured shift was compared for Tm.", "limits": "There is no silicon channel, gate metal or fixed charge, and the layer was put at the interface by hand. The potentials have no explicit long-range electrostatics. PET-MAD's energies favour large dipoles more than r²SCAN's do, so it probably exaggerates differences between layers. The slab's free faces can set its gap. The melt's height is fixed by an assumed volume for each oxide, which the added thickness mostly repeats.", "note": "This is one small glass. Its step scatters from glass to glass by 0.6 to 1.2 V, depending on the layer, so only the mean of many is a prediction. A state's shares are as our DFT code divides it among the atoms, and another division would give other shares.", "caution": "Some of these results are doubtful; see the notes after them.", "zero_of_the_shifts": "The blank only adds HfO₂ to HfO₂, which should shift nothing, yet its vacuum step lies 0.26 ± 0.05 V from that of the stack with no layer, for an unknown cause. So the zero of these shifts is unsure by about that much, and those from the blank were mostly more negative than the measured ones. This layer's mean shift is negative from the blank and positive from the stack with no layer, so the calculation doesn't show which way it moves a threshold.", "threshold_shift_of_all_cells_V": {"mean": -0.153, "standard_error": 0.073, "cells": 128, "mean_from_the_stack_with_no_layer": 0.112}, "r2SCAN": {"vacuum_step_hafnia_less_silica_eV": -2.582, "slab_gap_eV": 2.654, "highest_filled_state_shares": {"Si": 0.04, "O": 0.95, "Hf": 0.0, "Nb": 0.0, "Tm": 0.01}, "lowest_empty_state_shares": {"Si": 0.01, "O": 0.35, "Hf": 0.08, "Nb": 0.57, "Tm": 0.0}, "threshold_shift_V": 1.731, "largest_force_left_eV_per_angstrom": 0.119, "dopants": {"Nb": {"effective_coordination_number": 4.46, "oxygen_bond_angstrom": 1.905, "share_of_its_oxygens_on_Si": 0.43, "share_of_its_oxygens_on_Hf": 0.48}, "Tm": {"effective_coordination_number": 5.33, "oxygen_bond_angstrom": 2.22, "share_of_its_oxygens_on_Si": 0.42, "share_of_its_oxygens_on_Hf": 0.53}}, "Si_O_Si_bridges": 38, "oxygens_on_one_Si": 20, "O_O_bonds": 0}, "structure_from_the_learned_potentials": {"cell_angstrom": [10.5, 10.5, 30.0], "elements": "Si O Si O O O O O O Si O O O O Si Si O Si O Si O O O O Si O Si Si O O Si O O Si Si Si O O O Si O Si O O O Si Si Si Si O O O O O O O O O O O Si Si O O Si O O Si O O O O O O O Hf Hf O O Hf O O O Hf O O Hf O Hf O O Hf O Hf O O Hf Hf O O Hf O O Hf O O O O Hf Hf Hf O O O O O Hf O Hf O O O O O O O O Hf Hf O O O Hf Hf Hf O O O O O O Hf Hf O Nb Tm O Tm Tm O O O O O O Nb O O O Nb O Tm O O O O O Nb", "tags": "000101000011010100011110011110011111011001010010000110010001110111100011112121111121212121212111112212112121222211122122222112111221221212221222111111111111111111111111", "positions_angstrom": [[9.522, 5.212, 6.648], [1.116, 10.161, 7.858], [8.882, 2.516, 6.641], [2.85, 6.382, 16.097], [2.77, 6.05, 5.815], [6.208, 2.155, 11.081], [8.828, 3.955, 5.864], [6.67, 3.954, 9.214], [2.35, 8.626, 5.933], [1.227, 9.735, 6.268], [4.789, 0.254, 12.196], [3.71, 4.039, 15.532], [7.623, 1.512, 6.374], [4.198, 8.362, 10.191], [9.323, 7.994, 6.587], [3.378, 4.461, 9.388], [2.025, 3.406, 5.553], [4.542, 7.228, 9.098], [2.175, 1.933, 7.603], [3.642, 1.321, 12.78], [6.963, 10.065, 10.769], [0.992, 1.87, 9.862], [0.464, 3.07, 12.156], [5.944, 7.46, 8.28], [6.15, 8.318, 6.9], [2.597, 8.857, 12.011], [9.114, 8.82, 16.089], [10.358, 8.06, 9.629], [2.712, 0.028, 9.722], [8.635, 5.38, 8.015], [1.447, 2.0, 6.146], [9.925, 6.812, 10.578], [4.604, 2.227, 13.753], [7.165, 7.719, 14.086], [2.929, 5.335, 14.844], [1.583, 2.865, 11.048], [1.71, 0.561, 5.425], [4.259, 3.133, 9.591], [10.087, 9.832, 15.281], [3.375, 7.465, 6.383], [9.518, 6.581, 5.805], [6.321, 0.665, 11.775], [7.717, 8.217, 6.48], [4.277, 5.766, 9.742], [3.365, 7.484, 8.009], [2.111, 4.739, 6.529], [7.75, 4.86, 14.656], [8.258, 4.146, 8.99], [6.875, 0.624, 7.54], [3.033, 4.495, 7.824], [9.944, 7.774, 8.093], [6.372, 0.979, 15.917], [3.59, 6.225, 13.661], [5.924, 9.937, 6.992], [8.842, 2.826, 8.239], [9.53, 9.312, 10.213], [4.935, 7.755, 5.928], [0.576, 4.932, 7.027], [10.242, 9.147, 5.899], [2.955, 2.26, 11.684], [8.39, 10.436, 10.0], [5.777, 2.686, 9.608], [5.98, 1.523, 8.532], [1.445, 8.224, 9.809], [2.712, 9.045, 10.406], [8.795, 4.308, 10.533], [7.043, 6.297, 14.912], [1.67, 0.915, 8.756], [10.326, 1.927, 6.269], [8.086, 10.448, 8.385], [2.066, 4.262, 10.313], [1.218, 2.077, 16.112], [8.623, 9.804, 17.34], [1.206, 4.387, 17.072], [1.367, 4.738, 24.57], [9.856, 2.79, 20.369], [8.372, 6.183, 23.04], [1.149, 8.813, 20.395], [9.378, 7.328, 16.507], [10.073, 7.52, 20.501], [7.236, 5.723, 18.43], [4.675, 8.755, 17.198], [6.616, 2.347, 22.564], [1.336, 5.084, 19.036], [1.361, 2.294, 24.507], [2.668, 6.864, 18.623], [3.116, 3.59, 24.146], [1.412, 6.322, 20.88], [6.617, 3.597, 24.151], [1.624, 1.142, 20.902], [4.87, 9.988, 24.567], [3.156, 2.638, 20.445], [10.114, 7.59, 22.549], [3.152, 7.621, 20.433], [8.392, 1.175, 20.861], [5.008, 2.735, 17.367], [1.786, 10.366, 19.355], [2.858, 2.959, 17.13], [6.62, 10.317, 22.753], [8.373, 9.995, 24.564], [6.494, 2.179, 20.493], [3.12, 5.061, 22.755], [3.006, 1.464, 18.705], [6.632, 5.385, 20.28], [10.117, 10.316, 22.743], [8.296, 7.446, 12.974], [3.115, 2.34, 22.559], [8.393, 6.315, 20.928], [4.87, 0.931, 23.044], [10.12, 8.844, 24.133], [1.368, 0.928, 23.032], [10.109, 2.344, 22.553], [1.798, 9.5, 17.408], [8.77, 9.009, 20.001], [4.873, 6.488, 20.796], [8.368, 2.302, 24.516], [4.87, 6.179, 23.043], [5.753, 8.27, 13.579], [3.122, 8.842, 24.137], [6.63, 7.595, 22.558], [3.124, 7.588, 22.554], [3.122, 10.313, 22.746], [4.864, 4.74, 24.575], [8.87, 1.299, 10.634], [3.548, 9.394, 19.594], [1.37, 7.547, 24.502], [3.067, 4.026, 18.893], [3.775, 8.178, 13.411], [9.006, 5.662, 17.641], [8.38, 7.551, 24.515], [6.619, 5.068, 22.761], [7.938, 3.664, 20.462], [8.368, 0.935, 23.038], [1.369, 6.174, 23.036], [0.254, 3.58, 15.275], [4.863, 2.297, 24.52], [10.383, 6.635, 18.749], [4.875, 7.548, 24.513], [8.37, 4.745, 24.571], [10.119, 5.062, 22.75], [7.763, 8.88, 15.108], [6.625, 8.845, 24.143], [10.116, 3.591, 24.142], [1.371, 9.988, 24.557], [8.462, 6.118, 11.533], [4.87, 0.406, 17.721], [10.161, 1.095, 19.029], [8.936, 2.692, 12.122], [8.204, 0.67, 14.827], [9.866, 4.153, 18.822], [6.776, 0.808, 18.895], [7.362, 0.954, 12.996], [2.516, 0.543, 13.566], [3.633, 1.178, 16.123], [1.498, 4.759, 14.341], [8.551, 0.051, 19.091], [5.309, 3.774, 20.336], [6.715, 3.686, 15.033], [1.215, 3.626, 20.522], [5.311, 2.48, 15.482], [2.921, 8.747, 15.104], [1.711, 0.109, 15.363], [4.734, 1.275, 20.908], [6.994, 6.471, 10.741], [9.431, 2.325, 14.389], [8.296, 4.704, 13.139], [8.993, 4.688, 15.782], [3.035, 8.031, 17.011]]}, "structure_after_r2SCAN": {"cell_angstrom": [10.5, 10.5, 30.0], "elements": "Si O Si O O O O O O Si O O O O Si Si O Si O Si O O O O Si O Si Si O O Si O O Si Si Si O O O Si O Si O O O Si Si Si Si O O O O O O O O O O O Si Si O O Si O O Si O O O O O O O Hf Hf O O Hf O O O Hf O O Hf O Hf O O Hf O Hf O O Hf Hf O O Hf O O Hf O O O O Hf Hf Hf O O O O O Hf O Hf O O O O O O O O Hf Hf O O O Hf Hf Hf O O O O O O Hf Hf O Nb Tm O Tm Tm O O O O O O Nb O O O Nb O Tm O O O O O Nb", "tags": "000101000011010100011110011110011111011001010010000110010001110111100011112121111121212121212111112212112121222211122122222112111221221212221222111111111111111111111111", "positions_angstrom": [[9.522, 5.212, 6.648], [1.116, 10.161, 7.858], [8.882, 2.516, 6.641], [2.882, 6.544, 16.288], [2.77, 6.05, 5.815], [6.235, 2.204, 11.077], [8.828, 3.955, 5.864], [6.67, 3.954, 9.214], [2.35, 8.626, 5.933], [1.227, 9.735, 6.268], [4.865, 0.306, 12.16], [3.501, 4.256, 15.458], [7.623, 1.512, 6.374], [4.199, 8.386, 10.166], [9.323, 7.994, 6.587], [3.367, 4.451, 9.394], [2.025, 3.406, 5.553], [4.542, 7.228, 9.098], [2.175, 1.933, 7.603], [3.71, 1.278, 12.815], [7.06, 10.102, 10.806], [0.963, 1.853, 9.859], [0.414, 3.083, 12.165], [5.944, 7.46, 8.28], [6.15, 8.318, 6.9], [2.521, 8.944, 11.94], [8.923, 9.135, 16.141], [10.359, 8.128, 9.612], [2.731, 0.038, 9.687], [8.635, 5.38, 8.015], [1.447, 2.0, 6.146], [9.791, 6.978, 10.614], [4.531, 2.323, 13.764], [6.983, 7.966, 14.1], [2.774, 5.662, 14.901], [1.533, 2.823, 11.062], [1.71, 0.561, 5.425], [4.248, 3.121, 9.629], [9.939, 10.146, 15.387], [3.375, 7.465, 6.383], [9.518, 6.581, 5.805], [6.398, 0.724, 11.764], [7.717, 8.217, 6.48], [4.247, 5.768, 9.748], [3.365, 7.484, 8.009], [2.111, 4.739, 6.529], [7.594, 5.109, 14.683], [8.258, 4.146, 8.99], [6.875, 0.624, 7.54], [3.033, 4.495, 7.824], [9.944, 7.774, 8.093], [6.164, 1.286, 16.011], [3.405, 6.608, 13.771], [5.924, 9.937, 6.992], [8.842, 2.826, 8.239], [9.67, 9.482, 10.157], [4.935, 7.755, 5.928], [0.576, 4.932, 7.027], [10.242, 9.147, 5.899], [2.802, 2.08, 11.787], [8.449, 10.522, 9.986], [5.773, 2.695, 9.596], [5.98, 1.523, 8.532], [1.457, 8.185, 9.764], [2.707, 9.046, 10.341], [8.75, 4.408, 10.548], [6.902, 6.551, 14.954], [1.67, 0.915, 8.756], [10.326, 1.927, 6.269], [8.086, 10.448, 8.385], [2.086, 4.205, 10.362], [1.089, 2.406, 16.111], [8.366, 10.188, 17.336], [0.972, 4.692, 17.15], [1.102, 5.177, 24.652], [9.601, 3.167, 20.427], [8.107, 6.622, 23.122], [0.9, 9.191, 20.452], [9.182, 7.664, 16.626], [9.819, 7.895, 20.567], [6.978, 6.102, 18.52], [4.439, 9.065, 17.225], [6.35, 2.787, 22.646], [1.076, 5.428, 19.087], [1.095, 2.734, 24.59], [2.366, 7.21, 18.727], [2.851, 4.03, 24.229], [1.144, 6.713, 20.981], [6.352, 4.036, 24.233], [1.372, 1.532, 20.963], [4.605, 10.428, 24.649], [2.899, 3.01, 20.506], [9.849, 8.029, 22.631], [2.877, 7.988, 20.517], [8.147, 1.562, 20.928], [4.785, 3.08, 17.393], [1.589, 10.715, 19.415], [2.68, 3.308, 17.18], [6.355, 10.756, 22.836], [8.108, 10.434, 24.647], [6.253, 2.577, 20.564], [2.855, 5.5, 22.837], [2.803, 1.821, 18.775], [6.378, 5.783, 20.365], [9.852, 10.756, 22.825], [8.031, 7.639, 12.925], [2.85, 2.779, 22.641], [8.123, 6.739, 21.024], [4.605, 1.371, 23.127], [9.855, 9.283, 24.215], [1.103, 1.368, 23.114], [9.844, 2.783, 22.635], [1.627, 9.874, 17.498], [8.554, 9.397, 19.996], [4.608, 6.876, 20.895], [8.103, 2.741, 24.598], [4.605, 6.619, 23.125], [5.534, 8.526, 13.732], [2.856, 9.282, 24.219], [6.365, 8.035, 22.64], [2.858, 8.028, 22.636], [2.857, 10.752, 22.828], [4.599, 5.18, 24.657], [8.846, 1.416, 10.623], [3.333, 9.755, 19.699], [1.104, 7.986, 24.584], [2.821, 4.378, 18.962], [3.551, 8.606, 13.533], [8.728, 5.99, 17.701], [8.115, 7.991, 24.597], [6.354, 5.507, 22.843], [7.69, 4.067, 20.563], [8.103, 1.375, 23.12], [1.104, 6.614, 23.118], [0.074, 3.915, 15.347], [4.598, 2.737, 24.602], [10.093, 6.944, 18.856], [4.61, 7.987, 24.595], [8.104, 5.185, 24.654], [9.854, 5.501, 22.833], [7.638, 9.138, 15.091], [6.36, 9.284, 24.225], [9.85, 4.031, 24.225], [1.106, 10.428, 24.64], [8.318, 6.26, 11.534], [4.648, 0.709, 17.791], [9.895, 1.489, 19.064], [8.858, 2.826, 12.13], [8.045, 0.983, 14.951], [9.584, 4.477, 18.861], [6.532, 1.203, 18.958], [7.366, 1.079, 13.028], [2.881, 0.26, 13.756], [3.435, 1.477, 16.197], [1.284, 5.161, 14.457], [8.306, 0.443, 19.102], [5.071, 4.166, 20.387], [6.531, 3.943, 15.034], [0.946, 4.014, 20.592], [5.107, 2.772, 15.508], [2.429, 8.821, 15.253], [1.582, 0.374, 15.47], [4.494, 1.683, 21.0], [6.868, 6.527, 10.696], [9.286, 2.621, 14.47], [8.19, 4.908, 13.188], [8.784, 4.968, 15.867], [2.823, 8.276, 17.07]]}, "notes_on_the_results": {"known_limit": "Where our DFT code holds a lanthanide's 4f shell in the core, it uses pslibrary's PAW files with an added f projector. That projector was set by agreement with VASP, so a repeat in VASP isn't wholly independent. "}, "run_times": ["melt and quench of 2 cells with the learned potential PET-MAD, 64 runs (168 atoms): 2,195 to 6,364 s each on 4 vCPUs (AMD EPYC, Intel Xeon).", "r²SCAN relaxation in our DFT code, 128 runs (168 atoms): 156 to 834 s each on 16 vCPUs (AMD EPYC, Intel Xeon).", "HSE06 single point in our DFT code, 4 runs (168 atoms): 662 to 961 s each on 16 vCPUs (AMD EPYC)."]}